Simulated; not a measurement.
{"material": "amorphous Fe₇₆Co₁₄B₁₀", "nominal_atomic_percent": {"B": 10.0, "Co": 14.0, "Fe": 76.0}, "how_its_cells_were_made": "The learned potential PET-OMat-S 1.0 cooled 4 melts of about 100 atoms (starting temperature 2600 to 2800 K) at 70 to 77 K/ps, with its pressure corrected to DFT's, to 45% of their starting temperature, and then to 300 K in a few ps. VASP, in r²SCAN at one k-point, with collinear spin from a ferromagnetic start, then relaxed each glass's atoms and volume at 0 K. So fast a quench leaves more disorder than a real glass has, and the composition may really crystallise or unmix.", "cell": "Number 3 of 4. One cell's values scatter about the glass's.", "atoms_in_the_cell": {"B": 10, "Co": 14, "Fe": 76}, "structure": {"method": "A learned potential's quench, relaxed in r²SCAN by VASP.", "cubic_cell_side_angstrom": 10.389, "positions_angstrom": {"B": [[4.62, 0.48, 1.28], [8.3, 6.14, 1.91], [0.98, 6.66, 1.3], [3.29, 0.98, 7.13], [4.42, 7.38, 2.76], [7.44, 4.87, 8.33], [9.98, 5.07, 4.88], [2.08, 3.3, 2.89], [0.72, 2.82, 7.88], [6.95, 3.01, 5.95]], "Co": [[10.18, 1.39, 8.96], [8.99, 1.12, 3.17], [5.25, 1.97, 10.14], [8.21, 5.16, 3.69], [6.38, 9.07, 7.75], [5.62, 8.25, 4.45], [5.84, 4.54, 9.58], [3.88, 8.25, 9.05], [6.06, 6.3, 2.89], [9.52, 4.24, 8.44], [1.58, 4.65, 1.51], [7.95, 3.04, 2.37], [9.11, 1.5, 0.72], [1.41, 8.39, 0.07]], "Fe": [[4.24, 3.27, 8.1], [5.73, 4.89, 6.86], [9.43, 4.55, 1.18], [0.6, 2.27, 1.85], [3.74, 2.93, 4.03], [8.19, 6.86, 7.51], [3.1, 0.79, 5.08], [6.71, 4.76, 1.38], [9.07, 10.01, 7.7], [1.11, 1.91, 4.26], [2.5, 2.87, 6.35], [4.8, 0.58, 3.36], [7.0, 7.42, 0.91], [0.29, 3.52, 6.01], [2.61, 6.36, 0.02], [1.89, 4.52, 8.33], [5.73, 9.44, 10.22], [1.02, 0.92, 6.74], [4.24, 6.08, 4.53], [1.85, 4.76, 4.38], [2.74, 9.21, 6.56], [6.74, 1.0, 1.58], [3.07, 2.25, 1.29], [6.15, 6.89, 8.88], [2.51, 0.28, 2.53], [6.59, 1.87, 4.14], [2.58, 6.55, 2.71], [2.43, 1.95, 8.84], [1.33, 0.73, 0.29], [8.66, 2.9, 4.78], [7.88, 3.19, 10.05], [4.04, 4.76, 2.37], [0.2, 8.64, 6.48], [0.3, 5.83, 6.87], [10.11, 7.78, 8.7], [5.39, 2.83, 2.02], [1.45, 9.76, 8.52], [3.47, 0.06, 9.99], [7.09, 0.82, 6.51], [9.78, 9.78, 10.11], [7.83, 8.79, 5.87], [3.63, 4.1, 10.35], [0.09, 10.21, 2.07], [8.25, 4.67, 6.32], [8.94, 2.23, 7.23], [9.25, 6.91, 5.25], [0.38, 5.85, 9.83], [4.99, 2.24, 6.02], [7.49, 0.75, 9.3], [8.29, 5.93, 9.93], [5.71, 8.97, 2.22], [8.12, 9.55, 1.53], [6.1, 4.21, 4.28], [4.81, 6.67, 0.66], [7.82, 7.65, 3.31], [9.65, 8.84, 3.88], [9.54, 7.62, 1.02], [3.39, 8.75, 4.07], [5.04, 10.0, 5.92], [7.92, 8.54, 9.45], [1.64, 7.23, 5.07], [4.54, 7.41, 6.63], [10.31, 3.81, 3.33], [6.77, 6.48, 5.39], [5.07, 0.7, 8.19], [2.05, 7.2, 7.91], [7.26, 10.03, 3.91], [6.66, 2.8, 7.99], [4.03, 5.81, 8.56], [9.36, 0.46, 5.37], [1.3, 8.38, 2.57], [3.1, 5.22, 6.42], [10.32, 6.31, 3.08], [0.74, 3.26, 10.11], [3.51, 8.74, 1.31], [1.22, 9.85, 4.59]]}}, "density": {"method": "The volume that VASP's r²SCAN gave after the learned potential's quench.", "known_error": "Against 31 measured amorphous metals it was 3% high on average, and its root-mean-square error in a change was 9%.", "g_per_cm3": 7.67}}